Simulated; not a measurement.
{"formula": "Cu2HgSiS4", "space_group": "Pmn2_1", "property": "core-level binding energy in X-ray photoemission", "of": {"line": "Si 2p3/2"}, "method": {"name": "HSE06 without the valence electrons' spin–orbit coupling, with a core electron taken out of one atom in a supercell of 32 atoms, and the valence electrons relaxed (ΔSCF)", "program": "dft", "known_error": "In our tests without moments, this calculation in HSE06 missed 25 measured lines of B to Ti by 0.45 eV on average, mostly on the low side."}, "notes": ["The hole leaves the supercell charged. The DFT code adds 0.30 eV for its periodic images, with the electrons' permittivity of 7.6 to 8.5 that it gives in r²SCAN.", "Counted from the valence band's top, an energy tells as much of that top as of the atom's charge, and a spectrum that is counted from the Fermi level would lie higher.", "The energies are the calculation's own, with no measured line to set their scale. In the supercell, the DFT code's search for a lower state of the electrons was off. Satellites, vibrations and surfaces are left out.", "The remaining notes are on the crystal's structure and ground state.", "r²SCAN puts Cu's and Ag's filled d levels too high, so such a compound's gap is typically 0.6 to 1.1 eV too narrow, and can close."], "values": {"binding_energy_from_the_valence_band_top_eV": 100.5, "counted_from": "the valence band's top"}, "structure": {"cell": {"a": 7.611, "b": 6.447, "c": 6.267}, "sites": [["Cu", "4b", 0.2489, 0.1734, 0], ["Hg", "2a", 0, 0.3479, 0.4949], ["Si", "2a", 0, 0.6812, 0.0056], ["S", "2a", 0, 0.3575, 0.0894], ["S", "2a", 0, 0.7117, 0.6648], ["S", "4b", 0.2228, 0.8407, 0.1362]], "relaxed_in": "r²SCAN", "starting_structure": "a calculated one from the Materials Project"}, "ground_state": {"method": "r²SCAN", "program": "dft", "energy_above_hull_meV_per_atom": 0, "magnetic_order": "none"}, "notes_on_the_results": {"notes": ["The same calculation in plain r²SCAN gives 102.70 eV. Part of that difference is the core's own, and alike in all of the element's crystals."]}, "run_times": {"this_property": ["HSE06 single point (16 atoms, 32 k-points): 68 s on 16 vCPUs (AMD EPYC).", "r²SCAN DFPT permittivity and Born charges with their ground state (16 atoms, 120 k-points, 1,440-point k-mesh for the field's response in a reduced basis): 5.5 min on 16 vCPUs (AMD EPYC).", "pydefect, image-charge correction: 2 s on 4 vCPUs (Intel Xeon).", "HSE06 ΔSCF core-level binding energy from a ground state and a spin-polarised core-hole run (32 atoms, 16 k-points): 14 min on 16 vCPUs (AMD EPYC).", "r²SCAN single point (16 atoms, 32 k-points): 18 s on 4 vCPUs (Intel Xeon).", "r²SCAN ΔSCF core-level binding energy from a ground state and a spin-polarised core-hole run (32 atoms, 16 k-points): 29 s on 16 vCPUs (AMD EPYC).", "Together these used 5.5 vCPU-hours."]}}